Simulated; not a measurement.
{"formula": "PbZnBr4", "space_group": "I4_1/amd", "property": "relaxed structure and formation energy", "method": {"name": "r²SCAN+rVV10", "program": "dft"}, "notes": ["A learned potential took the relaxation's first steps, and DFT finished it. No distortion of lower symmetry was looked for, except any that an order of spins or orbitals brings, so the crystal may be unstable against one.", "The values with spin–orbit coupling rest on a further run, with no atom moved. All the others leave it out. In our tests on four compounds of Pb, formation energies lay 0.12 eV per atom below measured enthalpies on average without the coupling, and 0.03 below with it.", "The hull is built from a list of measured and predicted phases of these elements, in the same method. Most of those were relaxed by a learned potential and then loosely by DFT, which in a few left the potential's cell as it was.", "Without spin–orbit coupling, which lowers free atoms of Tl, Pb, Bi and Po, the cohesive energy is too high.", "The formation energy is relative to fcc Pb, hcp Zn and solid Br₂.", "Our list of phases has no other structure of this formula, so none was compared.", "Without spin–orbit coupling, the gap in r²SCAN+rVV10 of a halide of Tl or Pb is typically about 10% too narrow.", "With spin–orbit coupling a gap in r²SCAN+rVV10 is usually too narrow, so it needn't be nearer the real one than the gap without."], "values": {"formation_energy_eV_per_atom": -0.975, "energy_above_hull_meV_per_atom": 58, "cohesive_energy_eV_per_atom": 2.76, "band_gap_eV": 3.72, "gap_is_direct": true, "least_direct_gap_eV": 3.72, "density_g_per_cm3": 4.97, "volume_Å3_per_atom": 33.0, "magnetic_order": "none", "formation_energy_with_spin_orbit_eV_per_atom": -0.923, "band_gap_with_spin_orbit_eV": 2.96, "least_direct_gap_with_spin_orbit_eV": 2.96, "dimensions_of_bonding": 3, "is_polar": false, "nearest_neighbours_Å": {"Zn–Br": 2.39, "Pb–Br": 3.07}, "neighbours": {"Pb": "8 Br (4 at 3.07 and 4 at 3.23 Å)", "Zn": "4 Br at 2.39 Å [ZnBr₄ tetrahedron, angles 97 to 116°]", "Br": "1 Zn at 2.39 Å and 2 Pb at 3.07 and 3.23 Å"}, "lowest_mixture_of_other_formulas": [{"formula": "PbBr2", "space_group": "Pnma", "share_of_atoms": 0.5, "formation_energy_eV_per_atom": -1.055, "structure_is_from": "the Materials Project"}, {"formula": "ZnBr2", "space_group": "I4_1/acd", "share_of_atoms": 0.5, "formation_energy_eV_per_atom": -1.011, "structure_is_from": "the Materials Project"}], "energy_above_that_mixture_meV_per_atom": 58}, "structure": {"origin_choice": 2, "cell": {"a": 9.642, "c": 8.519}, "sites": [["Pb", "4a", 0, 0.75, 0.125], ["Zn", "4b", 0, 0.25, 0.375], ["Br", "16h", 0, 0.0635, 0.1895]], "relaxed_in": "r²SCAN+rVV10", "before_relaxation": {"source": "a calculated one from the Alexandria database", "space_group": "I4_1/amd", "origin_choice": 2, "cell": {"a": 9.849, "c": 8.608}, "sites": [["Pb", "4a", 0, 0.75, 0.125], ["Zn", "4b", 0, 0.25, 0.375], ["Br", "16h", 0, 0.066, 0.1865]]}}, "notes_on_the_results": {"notes": ["Through its 8 Br, Pb shares edges with 4 Pb and 2 Zn, and corners with 4 Zn. Through its 4 Br, Zn shares edges with 2 Pb, and corners with 4 Pb.", "No moments survive from a start with parallel spins.", "The band gap is direct, at a point near k = (0.44, 0.44, 0). Here k is in the reciprocal axes of the conventional cell."], "on_the_method": {"known_error": "On compounds with a large volume per atom in our tests, it missed measured formation enthalpies by 0.06 eV per atom and volumes by 1.7% on average. Its competing phases and elements may have used any of our builds. Put on one zero, their energies agreed within 0.13 meV per atom in nine of ten, but about one magnetic run in fifty ended in another state."}}, "run_times": {"relaxation_and_ground_state": ["The learned potential PET-MAD, first guess at the structure, which DFT may not use (12 atoms): 11 s on 4 vCPUs (Intel Xeon).", "r²SCAN+rVV10 single point, 3 runs (12 atoms): from 5 s (3×3×3 k-mesh) to 16 s (5×5×5 k-mesh) on 4 vCPUs (Intel Xeon), summing to 36 s.", "r²SCAN+rVV10 relaxation (12 atoms, 3×3×3 k-mesh, 6 steps): 21 s on 4 vCPUs (Intel Xeon).", "r²SCAN+rVV10 single point with band energies, 3 runs (12 atoms, 3×3×3 k-mesh): from 6 s (bands at 31 k-points) to 14 s (bands at 56 k-points) on 16 vCPUs (Intel Xeon), summing to 30 s.", "r²SCAN+rVV10 single point with band energies (12 atoms, 3×3×3 k-mesh, bands at 28 k-points): 11 s on 4 vCPUs (Intel Xeon).", "r²SCAN+rVV10+SOC single point with band energies, 2 runs (12 atoms, 3×3×3 k-mesh): 12 s (bands at 11 k-points) and 13 s (with a search for the band edges over many further k-points) on 16 vCPUs (Intel Xeon).", "Together these used 20 vCPU-minutes."]}}